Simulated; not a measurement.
{"formula": "BaRhAgSn2", "space_group": "I-4m2", "property": "Bader charges", "method": {"name": "r²SCAN, with Bader's analysis of the density", "program": "our DFT code", "known_error": "In our tests on over 100 crystals, our DFT code's and VASP's mean charges of an element differed by 0.01 e in the median, and by about 0.3 e at most, in perchlorates, where our DFT code's match a calculation with all the electrons."}, "notes": ["A Bader charge is not an oxidation state: in a salt it's usually smaller, and in an alloy it also counts how the atoms share the space.", "Our own script averages the atoms' charges, and gives any maximum of the density on a bond between two like atoms of a non-metal or metalloid to those atoms.", "Electrons between the atoms, as in an electride, count as an atom's unless the density has a maximum there.", "The values leave out spin–orbit coupling."], "structure": {"cell": {"a": 4.774, "c": 11.256}, "sites": [["Ba", "2a", 0, 0, 0], ["Rh", "2c", 0, 0.5, 0.25], ["Ag", "2d", 0, 0.5, 0.75], ["Sn", "4e", 0, 0, 0.3623]], "relaxed_in": "r²SCAN", "starting_structure": "a calculated one from the Open Quantum Materials Database"}, "values": {"mean_charges_e": {"Ba": 1.31, "Rh": -0.79, "Ag": -0.43, "Sn": -0.05}, "mean_basin_volumes_Å3": {"Ba": 27.4, "Rh": 24.7, "Ag": 22.6, "Sn": 26.8}}, "ground_state": {"method": "r²SCAN", "program": "our DFT code", "energy_above_hull_meV_per_atom": 105, "magnetic_order": "none"}, "run_times": {"this_property": ["Our DFT code, r²SCAN single point with Bader charges (5 atoms, 864 k-points): 20 s on 4 vCPUs (AMD EPYC)."]}}